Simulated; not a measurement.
{"formula": "TmAl3", "space_group": "Pm-3m", "property": "electric field gradients and quadrupole couplings", "method": {"name": "r²SCAN", "program": "our DFT code", "known_error": "In our tests on 74 crystals, 83 quadrupole couplings of various elements lay typically 10% from the measured ones, and within 25% four times in five, though small ones can be far off."}, "notes": ["The gradients are for atoms at rest. Vzz is the tensor's principal value of largest size. A coupling is the size of eQVzz/h, for the isotope's tabulated quadrupole moment Q (Stone, IAEA, INDC(NDS)-0833, 2021).", "In our tests on five metals of lanthanides with 4f in the core, each relaxed in both codes, our DFT code's and VASP's gradients at atoms other than the lanthanide and Pt differed by up to a quarter, and small ones and their asymmetries by more.", "Any hyperfine field from the 4f moments of Tm is left out.", "The remaining notes are on the crystal's structure and ground state.", "Tm is calculated as trivalent, with its 4f electrons held in the core, so their moment and levels are left out. Its PAW file is pslibrary's, regenerated with an added f projector that was set by agreement with VASP."], "values": {"sites": {"Tm": {"Vzz_1e21_V_per_m2": 0.0}, "Al": {"Vzz_1e21_V_per_m2": 2.08, "asymmetry": 0.0, "Vzz_axis": "along ⟨100⟩", "isotope": "27Al", "quadrupole_coupling_size_MHz": 7.37, "highest_NQR_line_MHz": 2.21}}}, "structure": {"cell": {"a": 4.195}, "sites": [["Tm", "1a", 0, 0, 0], ["Al", "3c", 0, 0.5, 0.5]], "relaxed_in": "r²SCAN", "starting_structure": "a calculated one from the Materials Project"}, "ground_state": {"method": "r²SCAN", "program": "our DFT code", "energy_above_hull_meV_per_atom": 0, "magnetic_order_without_4f_moments": "none"}, "notes_on_the_results": {"notes": ["Among the atoms of Al, Vzz lies along 3 different directions.", "By Löwdin's projections, Al's p orbital along the axis of Vzz holds 0.62 electrons, and the two across it 0.75 each on average. These counts move charge from anions to cations, so they compare only between sites with like neighbours, and to about 0.03 electron. In our tests an imbalance of under 0.2 electron followed the gradient poorly."]}, "run_times": {"this_property": ["Our DFT code, r²SCAN single point with electric field gradients, 2 runs (4 atoms): 5 s (5,488 k-points) and 8 s (13,718 k-points) on 4 vCPUs (AMD EPYC).", "Our DFT code, r²SCAN single point (4 atoms, 2,916 k-points): 5 s on 4 vCPUs (AMD EPYC).", "Together these used 72 vCPU-seconds."]}}